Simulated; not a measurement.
{"formula": "ZnIr2S4", "space_group": "Fd-3m", "property": "large polarons", "method": {"name": "r²SCAN, by Fröhlich's model and Feynman's solution of it, from the band masses, the Born charges and the vibrations at Γ", "program": "dft", "known_error": "In our tests on six simple semiconductors and halides, the electrons' coupling lay within 20% of the value that follows from measurements in five (listed by Devreese, arXiv:cond-mat/0004497) and was half of it in CuCl (whose measured phonon we took from memory), and holes, edges of d or f bands and compounds of Pb, Bi or Po weren't tested."}, "notes": ["Spin–orbit coupling is left out. Where an edge is made of the levels of Ir, other than s levels, it can change that carrier's mass severalfold, and the other values change with the mass.", "Masses are in electron masses, at the polar phonons' energy from each band edge, and α is the Fröhlich coupling. The model leaves out short-range forces, which can trap a carrier whatever its α.", "Here k is in the reciprocal vectors of the cell that is given.", "The remaining notes are on the crystal's structure and ground state.", "The gap in r²SCAN is typically 20 to 30% too narrow, by our tests."], "caution": "Some of these results are doubtful; see the notes after them.", "structure": {"origin_choice": 2, "cell": {"a": 9.996}, "sites": [["Zn", "8a", 0.125, 0.125, 0.125], ["Ir", "16d", 0.5, 0.5, 0.5], ["S", "32e", 0.2633, 0.2633, 0.2633]], "relaxed_in": "r²SCAN", "starting_structure": "a calculated one from the Open Quantum Materials Database"}, "values": {"electron_frohlich_coupling": 0.147, "electron_polaron_binding_meV": 3.3, "electron_polaron_mass_m_e": 0.43, "hole_frohlich_coupling": 0.283, "hole_polaron_binding_meV": 6.5, "hole_polaron_mass_m_e": 1.4, "mean_longitudinal_polar_phonon_meV": 23}, "ground_state": {"method": "r²SCAN", "program": "dft", "energy_above_hull_meV_per_atom": 3, "magnetic_order": "none"}, "notes_on_the_results": {"notes": ["ε∞ is 10.51 and ε₀ is 11.7, and 1/ε∞ − 1/ε₀, as a mean over directions, is 0.00938. The longitudinal polar modes that screen most lie between 16 and 41 meV.", "Electrons, at a point near k = (0.94, 0, 0): the conductivity mass is 0.42, and α uses ⟨√m⟩² = 0.39. Summed over the polar modes, α is 0.15, and with a mean phonon of 23 meV the length √(ħ/2mω) is 20.7 Å. The polaron is bound by 3.3 meV, and its mass is 0.43.", "Holes, at X: the conductivity mass is 1.3, and α uses ⟨√m⟩² = 1.4, over 2 bands. Summed over the polar modes, α is 0.28, and with a mean phonon of 23 meV the length √(ħ/2mω) is 10.8 Å. The polaron is bound by 6.5 meV, and its mass is 1.4. With the band's anisotropy, the coupling is taken to add to the polaron's mass as α = 0.35 would in a round band. By direction and band, the masses run from about 0.67 to 5.8 or more, so one mass stands for them only roughly.", "With so narrow a calculated gap, ε∞ and a light band's mass can be far off, and the polarons' values with them."]}, "run_times": {"this_property": ["r²SCAN DFPT Γ-point phonons, permittivity and Born charges with their ground state (14 atoms, 5×5×5 k-mesh, further k-points of its own for the field's response): 62 s on 16 vCPUs (AMD EPYC).", "r²SCAN single point with band energies, 2 runs (14 atoms, 4×4×4 k-mesh): 19 s (bands at 50 k-points) and 21 s (bands at 56 k-points) on 4 vCPUs (AMD EPYC).", "Together these used 19 vCPU-minutes."]}}